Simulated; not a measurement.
{"formula": "Mg5Au", "space_group": "Cmcm", "property": "optical response and colour of a metal", "method": {"name": "r²SCAN", "program": "dft", "known_error": "In our tests on 21 metals, its reflectance near 633 nm missed the measured one by 4 percentage points in the median, but by 19 to 28 in copper, TiN and AuAl₂, and in an earlier test by 38 in VN."}, "notes": ["The spectrum is that of independent particles, without local fields or spin–orbit coupling. The free electrons' damping isn't calculated, but taken as 0.1 eV. The transitions between bands are smeared by 0.1 eV, and their lifetimes, which would smooth peaks and dips, are left out.", "A reflectance is a flat surface's at normal incidence, and the colour is that of its mirror reflection in daylight. They and ε are means over polarisations. The film is free-standing and has that mean ε, and the sunlight is AM1.5G. The sphere is far smaller than the wavelength, and a value for a range is a mean over photon energy.", "The lowest plasmon is taken as the first energy at which ε₁ rises through zero with an ε₂ under 2, or under 5 if that zero is sharp. The strongest peak of energy loss can lie far higher. Over 8 eV ε₁ often grazes zero, so the plasmon can be many eV wide, and another zero could have counted. Its energy hasn't been tested against measurement."], "caution": "The crystal's structure or ground state is in some doubt; see the notes after the results.", "structure": {"cell": {"a": 3.386, "b": 17.095, "c": 8.802}, "sites": [["Mg", "4a", 0, 0, 0], ["Mg", "4c", 0, 0.3846, 0.25], ["Mg", "4c", 0, 0.5775, 0.25], ["Mg", "8f", 0, 0.1809, 0.0424], ["Au", "4c", 0, 0.7532, 0.25]], "relaxed_in": "r²SCAN", "starting_structure": "a calculated one from the Alexandria database"}, "values": {"unscreened_plasma_energy_of_free_electrons_eV": 6.13, "least_unscreened_plasma_energy_over_polarisations_eV": 5.36, "polarisation_of_plasmon_and_onset": "along c", "lowest_plasmon_eV": 10.52, "interband_onset_eV": null, "reflectance_percent": {"450 nm": 84, "550 nm": 84, "633 nm": 85, "650 nm": 85}, "permittivity_at_633_nm": {"ε1": -25, "ε2": 13}, "interband_ε2": {"0.5 eV": 117, "0.75 eV": 70, "1 eV": 54, "1.25 eV": 45, "1.5 eV": 25, "2 eV": 12, "3 eV": 4.1, "5 eV": 1.2}, "plasmonic_quality_−ε1/ε2_at_633_nm": 2.0, "colour_CIELAB": {"L*": 94, "a*": 0, "b*": 1, "C*": 1}, "sunlight_absorbed_by_an_opaque_piece_percent": 15, "daylight_through_a_10_nm_film_percent": 25, "width_of_hyperbolic_range_eV": 0.0, "absorption_of_a_small_sphere_in_water_um2_per_um3": {"400 to 700 nm": 8.9, "700 to 1350 nm": 1.6}, "mean_interband_ε2_from_800_to_2500_nm": 57}, "ground_state": {"method": "r²SCAN", "program": "dft", "energy_above_hull_meV_per_atom": 62, "magnetic_order": "none"}, "notes_on_the_results": {"notes": ["The free electrons' plasma energy is 6.13 eV (6.0 along a, 5.4 along b and 6.9 along c). The plasmon is given for light polarised along c, where the crystal conducts best. With the transitions between bands, the lowest plasmon lies at 10.52 eV, where that polarisation's ε₁ rises through zero and ε₂, with the free electrons' part, is 0.58.", "For light polarised along c, the ε₂ of the transitions between bands is already over 1 at 0.3 eV, the lowest energy that is looked at, so no onset is given. A clear window, in which it stays under 1 just above the plasmon, is looked for only where the plasmon lies under 5 eV.", "At 633 nm, depending on the polarisation, it reflects 85% along a, 83% along b and 87% along c, a contrast of 4 points.", "Between 0.5 and 5 eV, a small sphere of it in water absorbs with its most prominent peak at 4.90 eV, where its cross-section for each volume is 422 μm² per μm³ and ε is −3.5 + 1.1i for the polarisation that absorbs most. The sphere's plasmon needs ε₁ near −3.5 and a small ε₂.", "The remaining notes are on the crystal's structure and ground state.", "The crystal's relaxation began in space group P2_1/m with 12 atoms in the primitive cell, and ended within 0.03 Å of the higher symmetry of space group Cmcm.", "Learned potentials relaxed some other structures of this formula and put them higher, and DFT didn't calculate them, so one may still be lower."]}, "run_times": {"this_property": ["r²SCAN single point with independent-particle optics (12 atoms, 240 k-points, 120-point k-mesh for the optics, 145 bands, k·p interpolation between the k-points): 53 s on 16 vCPUs (AMD EPYC)."]}}